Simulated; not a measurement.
{"formula": "C6H12O", "space_group": "Pc", "property": "Bader charges", "method": {"name": "r²SCAN+rVV10, with Bader's analysis of the density", "program": "our DFT code", "known_error": "In our tests on over 100 crystals, our DFT code's and VASP's mean charges of an element differed by 0.01 e in the median, and by about 0.3 e at most, in perchlorates, where our DFT code's match a calculation with all the electrons."}, "notes": ["Sites are numbered by element in the order of the structure's list, and are given only where an element's atoms differ by 0.05 e or more.", "A Bader charge is not an oxidation state: in a salt it's usually smaller, and in an alloy it also counts how the atoms share the space.", "Our own script averages the atoms' charges, and gives any maximum of the density on a bond between two like atoms of a non-metal or metalloid to those atoms.", "The remaining notes are on the crystal's structure and ground state.", "In a crystal of molecules, the gap in r²SCAN+rVV10 was typically 35 to 45% narrower than by G₀W₀ in our tests."], "values": {"mean_charges_e": {"C": 0.1, "H": 0.05, "O": -1.2}, "charges_of_unlike_sites_e": {"C1": 0.02, "C2": 0.02, "C3": 0.02, "C4": 0.02, "C5": 0.02, "C6": 0.02, "C7": 0.0, "C8": 0.0, "C9": 0.53, "C10": 0.52, "C11": 0.01, "C12": 0.0, "H1": -0.01, "H2": -0.01, "H3": -0.02, "H4": -0.01, "H5": 0.0, "H6": -0.01, "H7": 0.0, "H8": 0.0, "H9": -0.01, "H10": -0.01, "H11": -0.01, "H12": -0.01, "H13": -0.01, "H14": 0.01, "H15": 0.01, "H16": 0.01, "H17": 0.02, "H18": 0.63, "H19": 0.63, "H20": 0.03, "H21": 0.0, "H22": 0.0, "H23": 0.01, "H24": -0.01}, "mean_basin_volumes_Å3": {"C": 7.9, "H": 6.3, "O": 16.0}}, "structure": {"cell": {"a": 11.876, "b": 6.284, "c": 7.939, "beta": 107.72}, "sites": [["C", "2a", 0, 0.0188, 0], ["C", "2a", 0.0486, 0.4032, 0.0826], ["C", "2a", 0.0838, 0.2037, 0.001], ["C", "2a", 0.3012, 0.2051, 0.4734], ["C", "2a", 0.3368, 0.4035, 0.391], ["C", "2a", 0.383, 0.0181, 0.4716], ["C", "2a", 0.4665, 0.4591, 0.4797], ["C", "2a", 0.5128, 0.075, 0.5584], ["C", "2a", 0.5465, 0.2715, 0.4729], ["C", "2a", 0.8379, 0.2757, 0.9951], ["C", "2a", 0.8711, 0.0789, 0.9103], ["C", "2a", 0.9197, 0.4614, 0.9912], ["H", "2a", 0.0109, 0.0291, 0.6369], ["H", "2a", 0.0234, 0.1203, 0.4348], ["H", "2a", 0.0611, 0.375, 0.2237], ["H", "2a", 0.0822, 0.2397, 0.8649], ["H", "2a", 0.1065, 0.4635, 0.5761], ["H", "2a", 0.1746, 0.1581, 0.0729], ["H", "2a", 0.2097, 0.1619, 0.4035], ["H", "2a", 0.28, 0.462, 0.8989], ["H", "2a", 0.3047, 0.2413, 0.6102], ["H", "2a", 0.3228, 0.3753, 0.2495], ["H", "2a", 0.3594, 0.1205, 0.0372], ["H", "2a", 0.3702, 0.0295, 0.8341], ["H", "2a", 0.4804, 0.4998, 0.6191], ["H", "2a", 0.4925, 0.4016, 0.9176], ["H", "2a", 0.5289, 0.1088, 0.6994], ["H", "2a", 0.5377, 0.2357, 0.3341], ["H", "2a", 0.571, 0.0568, 0.0493], ["H", "2a", 0.6845, 0.3307, 0.6824], ["H", "2a", 0.6981, 0.4574, 0.96], ["H", "2a", 0.8116, 0.0517, 0.4172], ["H", "2a", 0.8453, 0.2389, 0.1338], ["H", "2a", 0.8571, 0.113, 0.7698], ["H", "2a", 0.8936, 0.3987, 0.5525], ["H", "2a", 0.9074, 0.5021, 0.8523], ["O", "2a", 0.6683, 0.3235, 0.5524], ["O", "2a", 0.7176, 0.327, 0.9039]], "relaxed_in": "r²SCAN+rVV10", "starting_structure": "a measured one, of the deuterated compound, from the Crystallography Open Database"}, "ground_state": {"method": "r²SCAN+rVV10", "program": "our DFT code", "energy_above_hull_meV_per_atom": 66, "magnetic_order": "none"}, "run_times": {"this_property": ["Our DFT code, r²SCAN+rVV10 single point with Bader charges (76 atoms, 72 k-points): 47 s on 16 vCPUs (Intel Xeon)."]}}